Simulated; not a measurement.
{"formula": "ScMgIn2", "space_group": "Cmcm", "property": "plasma frequency and Fermi velocity", "method": {"name": "r²SCAN", "program": "The DFT code and BoltzTraP2 26.3.1", "known_error": "In our tests on 28 metals, its plasma frequencies missed the measured ones by 13% in the median and were mostly too high, most of all in the magnets Fe and FeSn, at 1.7 and 2.6 times the measured."}, "notes": ["BoltzTraP2 interpolated the bands from 218 irreducible k-points. The sums over the Fermi surface are at 300 K, without spin–orbit coupling. The plasma frequency is Drude's, unscreened. All electrons are taken to have one mean free path λ, which isn't calculated. Correlations that make electrons heavier are left out."], "values": {"plasma_frequency_eV": 4.11, "rms_fermi_velocity_1e5_m_per_s": 6.52, "resistivity_times_mean_free_path_1e-16_ohm_m2": 20.1, "lowest_plasma_frequency_eV": 3.82, "highest_plasma_frequency_eV": 4.32, "resistivity_times_mean_free_path_along_best_axis_1e-16_ohm_m2": 19.3, "resistivity_times_mean_free_path_along_worst_axis_1e-16_ohm_m2": 21.7}, "structure": {"cell": {"a": 6.456, "b": 10.592, "c": 5.154}, "sites": [["Sc", "4c", 0, 0.1582, 0.25], ["Mg", "4c", 0, 0.6596, 0.25], ["In", "8g", 0.2436, 0.4082, 0.25]], "relaxed_in": "r²SCAN", "starting_structure": "a calculated one from the Open Quantum Materials Database"}, "ground_state": {"method": "r²SCAN", "program": "dft", "energy_above_hull_meV_per_atom": 59, "magnetic_order": "none"}, "notes_on_the_results": {"notes": ["The plasma frequency is 4.32 eV along b, 4.17 along a and 3.82 along c, with a root mean square of 4.11. On their own k-mesh, these sums have 0.34 states per eV and atom at the Fermi level.", "The resistivity times λ is 19.3 × 10⁻¹⁶ Ω m² along a, 19.5 along b and 21.7 along c, with a harmonic mean of 20.1.", "The remaining notes are on the crystal's structure and ground state.", "The crystal lies 59 meV per atom above another structure of this formula, one from Alexandria in space group P4/mmm."]}, "run_times": {"this_property": ["r²SCAN single point with band energies (8 atoms, 240 k-points, bands at 80 k-points): 15 s on 4 vCPUs (Intel Xeon).", "r²SCAN single point with band energies, 2 runs (8 atoms, 240 k-points): 8 s (bands at 218 k-points) and 17 s (bands at 320 k-points) on 16 vCPUs.", "BoltzTraP2, band interpolation and Boltzmann transport, 2 runs (8 atoms): 6 s (5 bands, 80 irreducible k-points) and 6 s (6 bands, 218 irreducible k-points) on 4 vCPUs (Intel Xeon).", "Together these used 8.5 vCPU-minutes."]}}